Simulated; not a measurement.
{"formula": "La6Ru2Sn", "space_group": "C2/m", "property": "Bader charges", "method": {"name": "r²SCAN, with Bader's analysis of the density", "program": "our DFT code", "known_error": "In our tests on over 100 crystals, our DFT code's and VASP's mean charges of an element differed by 0.01 e in the median, and by about 0.3 e at most, in perchlorates, where our DFT code's match a calculation with all the electrons."}, "notes": ["A Bader charge is not an oxidation state: in a salt it's usually smaller, and in an alloy it also counts how the atoms share the space.", "Our own script averages the atoms' charges, and gives any maximum of the density on a bond between two like atoms of a non-metal or metalloid to those atoms.", "Electrons between the atoms, as in an electride, count as an atom's unless the density has a maximum there.", "The values leave out spin–orbit coupling."], "structure": {"cell": {"a": 11.306, "b": 4.998, "c": 9.435, "beta": 96.1}, "sites": [["La", "4i", 0.0967, 0, 0.3621], ["La", "4i", 0.297, 0, 0.8881], ["La", "4i", 0.3961, 0, 0.3208], ["Ru", "4i", 0.2605, 0, 0.6279], ["Sn", "2a", 0, 0, 0]], "relaxed_in": "r²SCAN", "starting_structure": "a calculated one from the Alexandria database"}, "values": {"mean_charges_e": {"La": 0.85, "Ru": -1.64, "Sn": -1.8}, "mean_basin_volumes_Å3": {"La": 27.2, "Ru": 27.6, "Sn": 46.8}}, "ground_state": {"method": "r²SCAN", "program": "our DFT code", "energy_above_hull_meV_per_atom": 77, "magnetic_order": "none"}, "run_times": {"this_property": ["Our DFT code, r²SCAN single point with Bader charges (9 atoms, 360 k-points): 24 s on 16 vCPUs (AMD EPYC)."]}}